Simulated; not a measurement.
{"fragment": "SiH3SiH2", "formula": "Si2H5", "covered_by": "N(CH3)2*, 5 in the cell, or 4.0 a nm²", "face": "tetragonal MoSi₂(112)", "about": "Part of a network of reactions for the thermal atomic layer deposition of MoSi2 on itself. The slab was cut from the crystal at rev-vdW-DF2's lattice (a = 3.215, c = 7.867 Å), and is 8.3 Å thick, with its lowest 57% of atoms held and Si outermost. In rev-vdW-DF2 it had the lowest surface energy of 19 endings of 9 low-index faces that aren't polar, each in its smallest cell, at chemical potentials midway between those of the film's equilibria with its two neighbouring solids. In rev-vdW-DF2's tests of this slab with Cl, CO and an adatom, a finer k-mesh than the energies' moved an energy of adsorption by up to 0.02 eV (1.8%), a wider cell (where the site was the same) by 0.03 eV (2.3%), and more held layers by 0.09 eV (7.4%), where the percentages are of those energies' mean size. Its outer atoms shift off their symmetric places, in patterns that lie within 0.02 eV a cell of one another. The film is taken to be this form of the crystal, though it may grow in another, or be amorphous.", "method": "Plane-wave PAW DFT in our DFT code. rev-vdW-DF2 made the structures and vibrations, from starts that learned potentials proposed, and r²SCAN+rVV10, optB88-vdW and RPBE are single points on those structures. optB88-vdW is close kin to rev-vdW-DF2, so their agreement shows little. RPBE has no dispersion, so it binds large fragments too weakly, to the slab and to each other. A star marks what is adsorbed. Energies are electronic, with no zero-point energy unless they say so. PET-MAD ran with D3 dispersion. The slab is Mo24Si60, with its lowest 48 atoms held, in a cell of 1.24 nm² by 27.5 Å, with a dipole correction. Its k-mesh is 2×2 shifted for structures and 3×3 for energies, which are extrapolated from a Gaussian smearing of 0.2 eV. Each energy had a search for lower electronic states. rev-vdW-DF2's also tested for a magnet, and the other methods have spin only where it found one. In a bond or a structure the slab's atoms are marked (s) and the layer's (l), and z is from the slab's highest atom under the layer alone. Atoms count as bonded within 1.22 times the sum of their covalent radii plus 0.1 Å, and hollows of different stacking aren't told apart. Wavenumbers are with the slab held still, so by the reduced mass the stretch of a bond to one of its atoms is too low, by up to about half where that atom is much the lighter. The layer is held still too, so the stretch of a heavy atom's bond to one of its light atoms can be several times too low. The layer's copies are spectators, and whatever the equation names is added to them. Every structure has that same count, which stay whole on the slab but are arranged anew, and its energy is taken against the layer alone, as its own search arranged it, which needn't be the lowest way. What is added can squeeze the spectators into the rest of a small cell, which can cost more than on a wide face at this coverage. Only a metal atom that is added, bare or in a complex, may bond to spectators, and not if one of its ligands is their like. Any other bond to one counts as another species, and so as another step. Whether such a layer would form, or last at a process's temperature, isn't tested here.", "the_layer_alone_in_rev-vdW-DF2": {"copies_by_their_bonds": {"N to 1 Si": 5}}, "known_errors": ["Against 9 binding energies of H, O and small molecules on Ru, Rh and Ir, derived from measurements, the mean absolute error was 0.33 eV (29% of the mean size) in rev-vdW-DF2, 0.49 (43%) in r²SCAN+rVV10, 0.33 (29%) in optB88-vdW and 0.29 (25%) in RPBE. In rev-vdW-DF2, all of them were too strong. RPBE's error is mostly that of NH₃ and two alkanes, which it binds too weakly or not at all. In rev-vdW-DF2, 7 differences between them of over 0.2 eV (0.61 on average) were 25% off, and 100% had the right sign. So rev-vdW-DF2 missed our pass mark (0.2 eV and 25%, with differences under 50% off and 85% right in sign). Trends between faces are barely tested. No measured case had a halogen, a precursor or a large ligand, or was on Mo or a compound.", "That check is of clean faces. Among spectators only two values were checked, water's binding among O on Ru and CO's barrier to burning among O on Rh (with 0.44 of a layer, against the measured 0.5), and the mean absolute error was 0.18 eV (20% of the mean size) in rev-vdW-DF2, 0.33 (37%) in r²SCAN+rVV10, 0.18 (21%) in optB88-vdW and 0.27 (30%) in RPBE. These are too few for a pass.", "A lower arrangement may exist. A fragment that is no step's reactant has seldom had such a start.", "Of 161 random states and tops on covered faces, a search twice as long from another seed found one lower by over 0.1 eV for 29 (18%), by 1.12 eV at most, and only a higher one for 25. It found one for 1 of the 2 that had none.", "In 14 random cases with no spin in the narrower cells, VASP's r²SCAN+rVV10 gave the saddles' heights over their two ends within 0.008 eV of this program's on average (1.0% of their mean size), and 0.04 eV at worst."], "search": "The learned potential PET-MAD relaxed 68 starts, and then 32 changes to the lowest. Some were set aside, as it broke up (2 starts); it bonded to a spectator (2 starts); one of the slab's atoms left its site (2 starts). Another learned potential relaxed the lowest again. DFT relaxed 3 of the proposed structures.", "reaction": "2 SiH4(g) → SiH3SiH2* + 1.5 H2(g)", "its_energy_eV": {"covered": {"rev-vdW-DF2": -0.29, "r²SCAN+rVV10": -0.33, "optB88-vdW": -0.37, "RPBE": 0.8, "range": "1.17 eV, 261% of their mean size (0.08 eV without RPBE)", "signs": "differ, but only by RPBE's"}, "clean": {"rev-vdW-DF2": -0.91, "r²SCAN+rVV10": -0.96, "optB88-vdW": -0.94, "RPBE": -0.37}}, "rise_from_the_clean_face_eV": {"rev-vdW-DF2": 0.62, "r²SCAN+rVV10": 0.63, "optB88-vdW": 0.56, "RPBE": 1.17, "range": "0.61 eV, 82% of their mean size (0.07 eV without RPBE)", "signs": "agree"}, "in_rev-vdW-DF2": {"bonded": "Si to 1 Si", "bonded_on_the_clean_face": "Si to 1 Si", "bonds_to_the_slab_Å": {"Si1–Si(s)": [2.4]}, "own_bonds_Å": {"Si1–H2": 1.5, "Si1–H3": 1.5, "Si1–Si4": 2.36, "Si4–H5": 1.5, "Si4–H6": 1.5, "Si4–H7": 1.5}, "bader_charge_e": -0.09, "bader_charges_e": {"Si1": 1.28, "H2": -0.64, "H3": -0.64, "Si4": 1.85, "H5": -0.65, "H6": -0.65, "H7": -0.65}, "work_function_eV": {"the_layer_alone": 3.76, "with_it": 4.02}, "wavenumbers_cm-1": "73 76 113 149 168 233 412 418 462 496 659 675 852 901 915 929 2101 2121 2137 2146 2153", "to_the_nearest_spectators_Å": ["H3–H(l) 2.20", "Si1–H(l) 2.71", "Si1–C(l) 3.59"], "structure_Å": "Si1 0.00 0.00 2.22; H2 -0.24 -1.46 2.45; H3 1.49 0.17 2.23; Si4 -0.78 0.99 4.21; H5 -2.20 0.60 4.50; H6 -0.72 2.48 4.23; H7 0.06 0.49 5.35; Si(s) -0.65 0.57 -0.02; H(l) 3.67 -0.03 2.00; H(l) -2.33 -1.32 1.81; C(l) 1.51 3.24 2.54"}, "run_times": ["a search for a fragment's layers with the learned potential PET-MAD (165 atoms): 3,953 s on 16 vCPUs (AMD EPYC).", "anneals by molecular dynamics, and relaxations with a learned potential, and not DFT (129 atoms): 100 s on one shared H100.", "relaxations with a learned potential, and not DFT, 2 runs (129 to 136 atoms): 2 to 4 s each on one shared H100.", "rev-vdW-DF2 relaxation of a slab in our DFT code, 8 runs (129 to 136 atoms): 134 to 393 s each on 16 vCPUs (AMD EPYC, Intel Xeon).", "rev-vdW-DF2 single point on a slab in our DFT code, with a search for lower electronic states, 4 runs (129 to 136 atoms): 46 to 996 s each on 16 vCPUs (AMD EPYC, Intel Xeon).", "a search for a fragment's poses with the learned potential PET-MAD (91 atoms): 142 s on 16 vCPUs (AMD EPYC).", "a search for a fragment's poses among spectators with the learned potential PET-MAD (136 atoms): 720 s on 16 vCPUs (AMD EPYC).", "r²SCAN+rVV10 single point on a slab in our DFT code, with a search for lower electronic states, 2 runs (129 to 136 atoms): 141 to 209 s each on 16 vCPUs (AMD EPYC, Intel Xeon).", "optB88-vdW single point on a slab in our DFT code, with a search for lower electronic states, 2 runs (129 to 136 atoms): 99 to 152 s each on 16 vCPUs (Intel Xeon).", "RPBE single point on a slab in our DFT code, with a search for lower electronic states, 2 runs (129 to 136 atoms): 45 to 55 s each on 16 vCPUs (AMD EPYC).", "rev-vdW-DF2 force constants of an adsorbate by finite differences in our DFT code, 2 runs (136 atoms): 791 to 1,086 s each on 16 vCPUs (Intel Xeon)."]}